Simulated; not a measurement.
{"material": "Mg₂Er on GaN(000-1)", "family": "contacts to nitride semiconductors", "design": {"semiconductor": "GaN", "face": "(000-1)", "contact": "Mg2Er"}, "name": "Mg₂Er on GaN(000-1)", "semiconductor": "GaN", "semiconductor_face": "(000-1)", "contact": "Mg2Er", "contact_structure": "relaxed from COD 1524755", "contact_space_group": "P6_3/mmc", "spin": "none, so any magnetic order is left out", "terminating_element": null, "segregated_element": null, "method": "Periodic cells of alternating semiconductor and contact, each with two interfaces and its own orientation of the contact, which takes the strain. The learned potential PET-MAD chose each cell's endings and arrangement. Our DFT code then relaxed all but the semiconductor's middle in r²SCAN (PAW, 480 eV). That build's own runs of the bulk crystals set its energies and levels against tables of the crystals' lattices, energies of formation and HSE06 band edges. A barrier joins r²SCAN's Fermi level to the bulk's HSE06 band edges through the electrostatic potential in that middle, with spin–orbit coupling in the valence edge. It is the named face's, and the interface energy is the mean of that face's and the opposite one's. The interface energy is against the bulk semiconductor and the strained contact, whose strain energy is the learned potential's, at the chemical potentials given, which are in the middle of any range that is left free, and against the pure element for any added atoms. That with no reservoir has each cell at the potentials that favour it least, of those that the two crystals allow. A relaxation has settled once its forces are under 0.12 eV/Å and the next step promises under 0.03 eV, or once they are under 0.35 eV/Å and two steps have gained under 0.03 eV.", "check_against_measurements": {"summary": "This method failed its comparison with measurements on such contacts. Against published electron barriers of 13 contacts on GaN and AlN, it was 1.16 eV off (root mean square), though studies of n-type and p-type layers differ by more than that among themselves. Within one study, the difference between two contacts was 1.00 eV off, which is worse than the 0.42 eV of predicting none. AlGaN₂, BN, most compounds and interface energies are unchecked. That comparison came before the search was made to favour stoichiometric faces, and a rerun of most of its cases was still worse than predicting none. The calculated gaps of GaN and AlN are 3.15 and 5.61 eV, against a measured 3.43 (Liu et al., MRS Proceedings) and 6.02 (Physical Review B 82, 075208, 2010). So these values are this method's, and aren't known to be a real contact's.", "properties": {}}, "notes": ["on this polar face the barrier is rough, as the potential's slope in the semiconductor's middle is followed in a straight line to the face", "the 4f electrons of Er are held in the core, as for a trivalent atom", "every interface is clean and at 0 K; the search lets the outer 3 to 4 Å of each crystal mix, which for a reactive metal can take up most or all of the contact, as that may be only 11 Å thick", "the search is short and can miss the lowest arrangement, and the barriers have no image lowering or band bending", "the k-mesh is shifted to leave out the zone's centre, so states at a band's very edge aren't sampled; a negative barrier means that the Fermi level lies in the band, and its size is rough", "VASP supplied the band edges' small steps from the k-mesh to the true extrema, and the spin–orbit shift", "the learned potential was given Y in place of Er", "in choosing the cells, any more or less N than a stoichiometric face has was priced at whichever end of the semiconductor's range of chemical potentials favours it least", "the search could add or remove outer atoms, so the element that meets the contact needn't be the one that usually ends this face"], "caution": "Some of these results are doubtful; see the notes after them.", "electron_barrier_eV": 0.17, "hole_barrier_eV": 2.98, "hse06_band_gap_eV": 3.15, "interface_energy_J_per_m2": -0.63, "interface_energy_with_no_reservoir_J_per_m2": -0.09, "values_are": "means over the cells", "cells_without_a_result": 0, "barrier_standard_error_eV": 0.27, "barrier_standard_error_is": "from the 0.27 eV by which such a contact's cells usually scatter", "chemical_potentials_against_the_elements_eV": {"Ga": -0.65, "N": -0.65, "Mg": -0.06, "Er": -0.12}, "cells": [{"contact_face": "(0001)", "contact_strains_percent": [6.3, 6.3], "area_angstrom2": 35.2, "formula": "Er12Ga32Mg17N35", "electron_barrier_eV": 0.17, "hole_barrier_eV": 2.98, "interface_energy_J_per_m2": -0.63, "rough_electron_barrier_at_the_opposite_face_eV": 0.91, "depth_of_the_deepest_atom_whose_bonding_differs_from_the_bulks_angstrom": 5.2, "k_mesh": [6, 6, 1], "largest_force_eV_per_angstrom": 0.085, "relaxation_settled": true, "thickest_mixed_layer_angstrom": 1.5, "contact_atoms": 29, "contact_atoms_over_3.6_angstrom_from_the_semiconductors": 18, "structure_from_the_learned_potential": {"lattice_angstrom": [[6.377, 0.0, 0.0], [3.188, 5.523, 0.0], [2.197, 0.273, 45.235]], "species": ["Mg", "Mg", "Mg", "Er", "Mg", "Er", "N", "N", "N", "Er", "Er", "Ga", "N", "N", "N", "Ga", "Ga", "Ga", "Ga", "Ga", "Ga", "Ga", "N", "N", "N", "N", "Ga", "Ga", "Ga", "Ga", "N", "N", "N", "N", "Ga", "Ga", "Ga", "Ga", "N", "N", "N", "N", "Ga", "Ga", "Ga", "Ga", "N", "N", "N", "N", "Ga", "Ga", "Ga", "Ga", "N", "N", "N", "N", "Ga", "Ga", "Ga", "Ga", "N", "N", "N", "N", "Ga", "Ga", "Ga", "Ga", "N", "N", "N", "N", "Er", "Mg", "Er", "N", "Mg", "Mg", "Mg", "Er", "Mg", "Er", "Mg", "Mg", "Mg", "Er", "Mg", "Er", "Mg", "Mg", "Mg", "Er", "Mg", "Er"], "cartesian_positions_angstrom": [[4.025, 1.7, -15.886], [5.645, 4.506, -15.844], [2.398, 4.524, -15.802], [0.798, 1.402, -13.284], [4.076, 0.018, -13.227], [3.882, 3.523, -12.908], [2.231, -0.345, -12.196], [5.018, 1.759, -12.134], [1.856, 2.861, -12.046], [6.43, 3.438, -10.819], [3.062, 1.272, -10.677], [0.823, 1.028, -8.679], [6.704, 5.054, -9.203], [4.821, 2.623, -7.484], [3.104, 5.378, -7.507], [3.4, 3.607, -8.485], [4.407, 0.569, -7.722], [6.62, 3.593, -7.748], [0.041, -0.02, -5.538], [1.547, 2.794, -5.556], [3.231, 0.004, -5.561], [4.765, 2.739, -5.501], [4.836, 0.912, -4.848], [6.334, 3.695, -4.844], [1.615, 0.938, -4.929], [3.164, 3.665, -4.906], [4.783, 0.92, -2.917], [6.377, 3.682, -2.917], [1.594, 0.92, -2.917], [3.188, 3.682, -2.917], [0.0, 0.0, -2.277], [1.594, 2.761, -2.277], [3.188, 0.0, -2.277], [4.783, 2.761, -2.277], [0.0, 0.0, -0.32], [1.594, 2.761, -0.32], [3.188, 0.0, -0.32], [4.783, 2.761, -0.32], [4.783, 0.92, 0.32], [6.377, 3.682, 0.32], [1.594, 0.92, 0.32], [3.188, 3.682, 0.32], [4.783, 0.92, 2.277], [6.377, 3.682, 2.277], [1.594, 0.92, 2.277], [3.188, 3.682, 2.277], [0.0, 0.0, 2.917], [1.594, 2.761, 2.917], [3.188, 0.0, 2.917], [4.783, 2.761, 2.917], [0.001, 0.002, 4.862], [1.594, 2.765, 4.86], [3.189, 0.003, 4.86], [4.785, 2.764, 4.863], [4.782, 0.921, 5.513], [6.378, 3.686, 5.516], [1.594, 0.924, 5.512], [3.188, 3.683, 5.512], [1.599, 0.931, 7.449], [3.186, 3.675, 7.448], [4.775, 0.922, 7.45], [6.381, 3.694, 7.455], [4.784, 2.761, 8.093], [3.19, 5.524, 8.095], [1.594, 2.764, 8.118], [3.181, 0.014, 8.123], [4.841, 2.778, 10.012], [3.204, 5.499, 10.002], [7.93, 2.783, 10.055], [6.365, 5.507, 10.066], [6.373, 3.699, 10.692], [3.205, 3.677, 10.781], [4.785, 0.908, 10.799], [1.569, 0.94, 10.865], [3.306, 2.006, 12.351], [6.264, 3.791, 12.737], [6.26, 0.436, 12.83], [5.237, 2.176, 13.493], [7.909, 3.009, 15.181], [2.937, 0.207, 15.206], [4.602, 2.924, 15.261], [6.213, 0.178, 16.904], [6.244, 3.852, 17.56], [3.032, 2.017, 18.124], [6.219, 1.954, 19.916], [4.579, 4.806, 19.903], [7.869, 4.806, 19.919], [3.031, 2.01, 21.7], [6.22, 3.855, 22.297], [6.221, 0.175, 22.882], [3.034, 0.237, 24.679], [4.569, 2.904, 24.679], [7.864, 2.906, 24.691], [6.226, 0.172, 26.431], [6.201, 3.872, 27.022], [3.042, 2.016, 27.74]]}, "structure_relaxed_in_r2scan": {"lattice_angstrom": [[6.377, 0.0, 0.0], [3.188, 5.523, 0.0], [2.161, 0.242, 45.05]], "species": ["Mg", "Mg", "Mg", "Er", "Mg", "Er", "N", "N", "N", "Er", "Er", "Ga", "N", "N", "N", "Ga", "Ga", "Ga", "Ga", "Ga", "Ga", "Ga", "N", "N", "N", "N", "Ga", "Ga", "Ga", "Ga", "N", "N", "N", "N", "Ga", "Ga", "Ga", "Ga", "N", "N", "N", "N", "Ga", "Ga", "Ga", "Ga", "N", "N", "N", "N", "Ga", "Ga", "Ga", "Ga", "N", "N", "N", "N", "Ga", "Ga", "Ga", "Ga", "N", "N", "N", "N", "Ga", "Ga", "Ga", "Ga", "N", "N", "N", "N", "Er", "Mg", "Er", "N", "Mg", "Mg", "Mg", "Er", "Mg", "Er", "Mg", "Mg", "Mg", "Er", "Mg", "Er", "Mg", "Mg", "Mg", "Er", "Mg", "Er"], "cartesian_positions_angstrom": [[4.05, 1.761, -15.834], [5.686, 4.537, -15.772], [2.426, 4.571, -15.728], [0.813, 1.362, -13.191], [4.059, 0.107, -13.247], [3.852, 3.536, -12.847], [2.232, -0.342, -12.152], [5.009, 1.83, -12.039], [1.861, 2.795, -11.974], [6.441, 3.471, -10.85], [3.091, 1.278, -10.679], [0.842, 1.053, -8.672], [6.701, 5.061, -9.225], [4.814, 2.626, -7.458], [3.094, 5.37, -7.532], [3.386, 3.572, -8.471], [4.414, 0.564, -7.764], [6.608, 3.58, -7.766], [0.038, -0.031, -5.557], [1.548, 2.781, -5.555], [3.235, 0.008, -5.568], [4.772, 2.732, -5.494], [4.839, 0.907, -4.838], [6.342, 3.695, -4.84], [1.612, 0.926, -4.922], [3.168, 3.658, -4.896], [4.783, 0.92, -2.917], [6.377, 3.682, -2.917], [1.594, 0.92, -2.917], [3.188, 3.682, -2.917], [0.0, 0.0, -2.277], [1.594, 2.761, -2.277], [3.188, 0.0, -2.277], [4.783, 2.761, -2.277], [0.0, 0.0, -0.32], [1.594, 2.761, -0.32], [3.188, 0.0, -0.32], [4.783, 2.761, -0.32], [4.783, 0.92, 0.32], [6.377, 3.682, 0.32], [1.594, 0.92, 0.32], [3.188, 3.682, 0.32], [4.783, 0.92, 2.277], [6.377, 3.682, 2.277], [1.594, 0.92, 2.277], [3.188, 3.682, 2.277], [0.0, 0.0, 2.917], [1.594, 2.761, 2.917], [3.188, 0.0, 2.917], [4.783, 2.761, 2.917], [0.0, -0.005, 4.867], [1.593, 2.758, 4.867], [3.188, -0.003, 4.867], [4.784, 2.757, 4.869], [4.783, 0.914, 5.513], [6.378, 3.68, 5.514], [1.592, 0.917, 5.512], [3.188, 3.676, 5.512], [1.591, 0.916, 7.461], [3.181, 3.66, 7.459], [4.772, 0.905, 7.461], [6.376, 3.679, 7.464], [4.781, 2.745, 8.088], [3.185, 5.505, 8.102], [1.589, 2.749, 8.113], [3.176, 0.0, 8.116], [4.838, 2.756, 10.024], [3.195, 5.468, 10.029], [7.928, 2.764, 10.073], [6.359, 5.493, 10.077], [6.369, 3.686, 10.686], [3.205, 3.639, 10.773], [4.785, 0.891, 10.789], [1.56, 0.923, 10.847], [3.323, 1.978, 12.353], [6.246, 3.815, 12.742], [6.307, 0.502, 12.85], [5.214, 2.178, 13.459], [7.934, 3.054, 15.155], [2.904, 0.258, 15.212], [4.625, 2.911, 15.26], [6.155, 0.252, 17.0], [6.308, 3.884, 17.576], [3.063, 2.082, 18.132], [6.229, 1.978, 19.94], [4.59, 4.845, 19.876], [7.909, 4.837, 19.906], [3.023, 2.013, 21.69], [6.25, 3.898, 22.273], [6.223, 0.166, 22.826], [3.041, 0.271, 24.634], [4.563, 2.904, 24.628], [7.89, 2.906, 24.644], [6.247, 0.173, 26.345], [6.216, 3.914, 26.941], [3.049, 2.03, 27.622]]}}], "notes_on_the_results": {"notes": ["in cell 1 one or more of the contact's atoms have at least four N neighbours, as in their nitride, which the mixed layer's thickness can miss; the barrier is that of this reacted interface", "in cell 1 the two interfaces together hold much more N than the semiconductor's formula gives, as the search could add and remove atoms; a real contact with less N to draw on could have another barrier", "at electron barriers under 0.29 eV the Fermi level is inside r²SCAN's own conduction band, whose electrons may hold the barrier up", "a negative interface energy may mean that the two crystals gain by reacting, or may come from where a free chemical potential was put in its range. The barrier is that of the arrangements found, and another search could give a different one", "the search could add or remove atoms at the chemical potentials given, as if from a reservoir, and the interface energy includes what that gained; had the two crystals been their only source, with pure elements left over, the same cells would give −0.09 J/m², or less if those elements reacted in turn", "the bulk lattices, and any relaxation that isn't's, with its printed forces, are from older builds, which hold a lanthanide's 4f shell in the core by other PAW files: pslibrary's, with an added f projector"]}, "run_times": ["structure search with the learned potential PET-MAD (96 atoms): 301 s on 16 vCPUs (Intel Xeon).", "r²SCAN relaxation in our DFT code (96 atoms): 152 s on 16 vCPUs (Intel Xeon).", "r²SCAN single point of a contact's cell in our DFT code (96 atoms): 118 s on 16 vCPUs (AMD EPYC).", "r²SCAN single point of the bulk semiconductor in our DFT code (4 atoms): 3 s on 16 vCPUs (AMD EPYC).", "r²SCAN single points of the bulk references in our DFT code, 3 runs (2 to 12 atoms): 4 to 15 s each on 8 vCPUs (AMD EPYC, Intel Xeon).", "r²SCAN single points of the bulk references in our DFT code, 3 runs (2 to 4 atoms): 5 to 7 s each on 16 vCPUs (AMD EPYC, Intel Xeon)."]}